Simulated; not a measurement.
{"material": "amorphous Hf₄₁La₃₇Sc₂₂ oxide", "family": "amorphous high-κ oxides", "design": {"base": "Hf", "second": "La", "second_percent": 37, "third": "Sc", "third_percent": 22, "fourth": null, "fourth_percent": 0, "nitrogen": 0}, "nominal_atomic_percent": {"Hf": 15.16, "La": 13.68, "O": 63.03, "Sc": 8.13}, "method": "One cell of this glass, which learned potentials quenched from the melt and DFT then relaxed. One cell's values scatter about the glass's. Springs kept the hot anions from pairing. So fast a quench leaves more disorder than a real glass has, and the composition may really crystallise or unmix. VASP then calculated the cells in r²SCAN+rVV10 at one k-point, without spin. A cell counts as relaxed if no force is over 0.15 eV/Å. A learned potential proposes how the ions follow a strain or a field, and directions in which it slides are pinned. That can leave one cell's modulus a fifth too high. The moduli are Voigt's averages, an upper bound. Neighbours are counted within 1.32 times the cation's usual distance to its three nearest anions, and their means are over the cations. The mean bond length averages each kind of bond's median. The formation energy is from the elements' crystals and molecules, whose runs had their own cutoff and k-meshes, with no correction. The electrons' responses are plain r²SCAN's. The spectrum is of independent electrons on a finer mesh, with the empty bands raised by HSE06's shift. Tauc's line is fitted where α is 30,000 to 200,000 per cm, and no gap is given where it ends well below the cells' lowest transitions. The index is at 633 nm, from ε∞ in a finite field, with that spectrum's dispersion.", "check_against_measurements": {"summary": "Against measurements on dense films and bulk glasses of oxides and oxynitrides, this method's mean error, and its root-mean-square error in a change, were: density 1% low and 5% (45 cases); Young's modulus 18% low and 21% (29 cases); index 1% high and 3% (34 cases); dielectric constant κ 3% low and 37% (76 cases); Tauc gap 13% low and 23% (31 cases, and 1 with no value). Over amorphous materials of all sorts, they were 1% high and 2% for 50 bond lengths, and 1% high and 13% for 53 coordination numbers. No formation energy or thermal conductivity was compared.", "properties": {"density": {"bar": "met", "least_change_taken_as_resolved": "12%"}, "Young's modulus": {"bar": "missed, with an error in a change of 21% (23% among films), against a bar of 11% and 64% for predicting no change", "least_change_taken_as_resolved": "26%"}, "refractive index": {"bar": "missed, with an error in a change of 4.1% among films, against a bar of 3.5% and 19% for predicting no change", "least_change_taken_as_resolved": "7%"}, "dielectric constant κ": {"bar": "missed, with an error in a change of 37% (45% among films), against a bar of 15% and 90% for predicting no change", "least_change_taken_as_resolved": "57%"}, "Tauc gap": {"bar": "missed, with an error in a change of 23%, against a bar of 9% and 39% for predicting no change", "least_change_taken_as_resolved": "26%"}, "mean bond length": {"bar": "missed, with an error in a change of 2.7% among films, against a bar of 2% and 22% for predicting no change", "least_change_taken_as_resolved": "4%"}, "mean coordination number": {"bar": "missed, with an error in a change of 13% (15% among films), against a bar of 10% and 69% for predicting no change", "least_change_taken_as_resolved": "17%"}}}, "known_limit": "In the comparison with measurements, five of nine films with much La or Zr had a calculated κ of 1.6 to 1.8 times the measured one, though two of LaLuO₃ had a third too little. So a rise in κ that comes from adding either may not be real.", "atoms_in_the_cell": {"Hf": 15, "La": 14, "O": 63, "Sc": 8}, "density_g_per_cm3": 7.136, "youngs_modulus_gpa": 112.729, "mean_coordination": 6.432, "mean_bond_length_angstrom": 2.272, "formation_energy_ev_per_atom": -3.765, "bulk_modulus_gpa": 113.879, "shear_modulus_gpa": 42.22, "failures": [], "structure_from_the_learned_potential": {"cubic_cell_side_angstrom": 11.191, "positions_angstrom": {"Hf": [[7.942, 8.03, 6.968], [5.709, 1.784, 3.265], [1.416, 10.248, 1.582], [4.009, 7.416, 6.768], [3.622, 4.145, 4.724], [0.133, 5.222, 2.449], [3.27, 7.745, 0.953], [4.343, 4.823, 9.736], [2.969, 4.344, 1.58], [8.038, 0.15, 4.549], [9.31, 10.657, 1.151], [2.034, 7.512, 4.055], [0.457, 0.874, 9.338], [0.719, 3.998, 9.849], [0.396, 2.039, 1.272]], "La": [[5.974, 0.009, 7.339], [8.97, 2.388, 7.181], [5.777, 10.117, 0.761], [0.689, 2.248, 4.734], [8.72, 5.493, 10.371], [6.793, 2.201, 10.369], [3.268, 10.019, 9.3], [3.179, 10.753, 5.178], [1.256, 5.367, 7.005], [9.287, 7.699, 2.852], [6.15, 5.658, 1.438], [5.96, 8.598, 4.069], [10.934, 10.088, 6.408], [0.071, 8.176, 9.661]], "O": [[10.93, 5.545, 9.169], [1.072, 0.652, 2.767], [10.746, 3.234, 2.683], [0.695, 2.657, 8.271], [1.235, 9.002, 5.053], [5.659, 11.059, 4.067], [4.422, 3.491, 0.145], [9.245, 5.057, 3.36], [10.823, 2.468, 10.558], [5.423, 1.3, 1.402], [6.164, 7.265, 6.063], [10.76, 9.43, 2.017], [7.957, 3.865, 0.71], [3.656, 5.879, 0.246], [2.428, 2.372, 1.288], [6.976, 9.188, 8.581], [10.259, 6.348, 1.18], [5.241, 4.607, 5.83], [1.01, 10.164, 8.668], [5.01, 8.008, 1.934], [7.085, 6.709, 3.313], [7.728, 11.068, 11.109], [4.263, 9.336, 7.222], [9.587, 8.833, 7.988], [2.237, 7.358, 7.789], [1.787, 8.681, 11.113], [5.09, 0.359, 10.008], [6.686, 3.694, 3.242], [4.986, 3.329, 8.534], [3.316, 10.702, 0.758], [2.023, 6.378, 2.151], [9.796, 9.619, 10.627], [7.576, 0.953, 8.62], [2.493, 8.869, 2.594], [4.877, 6.281, 8.285], [7.238, 1.42, 5.849], [3.823, 8.321, 4.844], [3.872, 0.845, 7.06], [9.637, 1.354, 1.493], [0.519, 0.225, 0.139], [2.839, 6.084, 5.399], [7.915, 3.744, 8.764], [1.905, 4.09, 3.414], [2.503, 1.306, 9.586], [2.477, 4.433, 8.98], [8.094, 9.858, 2.667], [10.032, 0.449, 8.229], [2.425, 3.468, 6.226], [4.598, 8.431, 10.529], [3.985, 2.217, 4.207], [1.35, 0.507, 5.996], [9.835, 0.696, 5.164], [4.384, 4.908, 2.922], [7.714, 1.422, 3.076], [7.702, 6.541, 8.353], [10.718, 3.975, 5.988], [9.182, 7.398, 5.506], [7.43, 7.368, 0.081], [6.222, 5.351, 10.217], [0.2, 6.423, 4.135], [1.003, 4.336, 0.67], [7.95, 4.683, 6.085], [7.596, 9.749, 5.782]], "Sc": [[3.737, 1.41, 0.124], [3.077, 2.421, 7.89], [6.259, 7.495, 9.649], [6.705, 5.153, 4.613], [8.628, 3.119, 2.42], [8.579, 10.383, 9.216], [9.653, 5.447, 5.222], [6.556, 4.896, 7.666]]}}, "structure_relaxed_by_dft": {"cubic_cell_side_angstrom": 11.17, "positions_angstrom": {"Hf": [[7.925, 8.017, 6.948], [5.699, 1.79, 3.271], [1.412, 10.223, 1.582], [3.999, 7.394, 6.748], [3.597, 4.131, 4.725], [0.146, 5.204, 2.446], [3.276, 7.74, 0.955], [4.321, 4.832, 9.717], [2.976, 4.328, 1.58], [8.026, 0.152, 4.534], [9.286, 10.637, 1.152], [2.03, 7.486, 4.044], [0.447, 0.875, 9.325], [0.707, 3.986, 9.835], [0.404, 2.03, 1.279]], "La": [[5.976, 0.024, 7.317], [8.982, 2.393, 7.17], [5.766, 10.118, 0.758], [0.684, 2.231, 4.733], [8.698, 5.481, 10.334], [6.766, 2.22, 10.335], [3.261, 10.007, 9.266], [3.159, 10.719, 5.15], [1.23, 5.339, 6.995], [9.259, 7.666, 2.795], [6.132, 5.63, 1.437], [5.964, 8.582, 4.058], [10.916, 10.063, 6.405], [0.088, 8.143, 9.654]], "O": [[10.913, 5.551, 9.159], [1.086, 0.646, 2.777], [10.734, 3.223, 2.692], [0.627, 2.671, 8.248], [1.233, 8.972, 5.046], [5.648, 11.038, 4.055], [4.418, 3.491, 0.147], [9.243, 5.057, 3.32], [10.794, 2.458, 10.556], [5.413, 1.309, 1.401], [6.154, 7.219, 6.044], [10.734, 9.419, 2.023], [7.946, 3.866, 0.711], [3.658, 5.869, 0.251], [2.438, 2.359, 1.313], [6.964, 9.17, 8.552], [10.264, 6.325, 1.141], [5.214, 4.579, 5.846], [1.006, 10.147, 8.653], [5.011, 8.001, 1.938], [7.07, 6.682, 3.306], [7.72, 11.062, 11.076], [4.266, 9.312, 7.2], [9.576, 8.783, 7.976], [2.232, 7.341, 7.786], [1.786, 8.677, 11.107], [5.071, 0.379, 9.968], [6.687, 3.685, 3.248], [4.985, 3.325, 8.53], [3.318, 10.685, 0.757], [2.032, 6.368, 2.149], [9.785, 9.607, 10.608], [7.577, 0.967, 8.594], [2.493, 8.858, 2.595], [4.869, 6.273, 8.279], [7.225, 1.438, 5.811], [3.819, 8.287, 4.825], [3.868, 0.832, 7.059], [9.633, 1.345, 1.512], [0.522, 0.224, 0.143], [2.836, 6.06, 5.402], [7.908, 3.752, 8.748], [1.898, 4.086, 3.413], [2.477, 1.334, 9.571], [2.464, 4.414, 8.974], [8.05, 9.831, 2.651], [10.006, 0.437, 8.219], [2.41, 3.45, 6.231], [4.591, 8.415, 10.511], [3.964, 2.201, 4.208], [1.352, 0.498, 6.013], [9.821, 0.699, 5.155], [4.386, 4.893, 2.939], [7.699, 1.409, 3.054], [7.675, 6.526, 8.327], [10.683, 3.982, 5.945], [9.15, 7.412, 5.454], [7.431, 7.377, 0.083], [6.21, 5.35, 10.206], [0.201, 6.408, 4.127], [1.019, 4.308, 0.674], [7.931, 4.683, 6.067], [7.58, 9.74, 5.781]], "Sc": [[3.726, 1.414, 0.126], [3.109, 2.414, 7.879], [6.248, 7.49, 9.634], [6.66, 5.153, 4.62], [8.615, 3.118, 2.422], [8.564, 10.362, 9.201], [9.62, 5.456, 5.186], [6.54, 4.878, 7.646]]}}, "run_times": ["melt and quench on the learned potential PET-MAD-S 1.6 (with VASP's single points, to correct its pressure), 6 runs (100 to 103 atoms): 10,520 to 15,045 s each on 4 vCPUs (AMD EPYC).", "r²SCAN+rVV10 relaxation in VASP, 6 runs (100 to 103 atoms): 404 to 1,246 s each on 16 vCPUs (AMD EPYC, Intel Xeon).", "r²SCAN response to a field in VASP, 4 runs (100 to 103 atoms): 2,213 to 4,396 s each on 16 vCPUs (AMD EPYC, Intel Xeon).", "r²SCAN+rVV10 force constants in VASP, 4 runs (100 to 103 atoms): 1,183 to 1,396 s each on 16 vCPUs (AMD EPYC, Intel Xeon).", "r²SCAN+rVV10 elastic constants in VASP, 6 runs (100 to 103 atoms): 1,448 to 4,766 s each on 16 vCPUs (AMD EPYC, Intel Xeon).", "HSE06 levels in VASP, 4 runs (100 to 103 atoms): 475 to 1,021 s each on 16 vCPUs (AMD EPYC).", "r²SCAN optical spectrum in VASP, 4 runs (100 to 103 atoms): 990 to 1,747 s each on 16 vCPUs (AMD EPYC, Intel Xeon)."]}